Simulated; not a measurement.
{"formula": "MnRuRhZn", "space_group": "F-43m", "property": "magnetic moments under pressure", "method": {"name": "r²SCAN, from cells of slightly less and more volume with the shape and atoms relaxed, at 0 K", "program": "dft", "known_error": "In our tests of r²SCAN on three strongly magnetic metals, the net moment's fall with pressure was within 12% of the measured one in two of them, but three times too small in YFe₂, and in 29 crystals whose d ln m/d ln V was 1 or more, another meta-GGA found no magnetic order in half, and typically differed by a factor of two in the rest."}, "notes": ["The remaining notes are on the crystal's structure and ground state.", "r²SCAN can give a metal moments that are too large, or that the real one lacks, and can choose the wrong order."], "structure": {"cell": {"a": 5.964}, "sites": [["Mn", "4a", 0, 0, 0], ["Ru", "4c", 0.25, 0.25, 0.25], ["Rh", "4d", 0.75, 0.75, 0.75], ["Zn", "4b", 0.5, 0.5, 0.5]], "relaxed_in": "r²SCAN", "starting_structure": "a calculated one from the Alexandria database"}, "values": {"log_moment_slope_with_log_volume": 1.19, "hydrostatic_bulk_modulus_GPa": 198}, "ground_state": {"method": "r²SCAN", "program": "dft", "energy_above_hull_meV_per_atom": 63, "magnetic_order": "antiferromagnetic"}, "notes_on_the_results": {"notes": ["With 2% less and more volume (steps of 0.02 in ln V), and the shape and atoms relaxed, in the same magnetic order, the pressure changes by +4.18 and −3.76 GPa, which is a bulk modulus of 198 GPa.", "The integral of the spin density's size, which is 0.99 μB per atom, changes by −2.38% when squeezed and by +2.38% when stretched, so d ln m/d ln V is 1.19."]}, "run_times": {"this_property": ["r²SCAN relaxation in a fixed cell, 5 runs (8 atoms, 864 k-points, spin-polarised): from 8 s (1 step) to 38 s (3 steps) on 16 vCPUs, summing to 2.0 min."]}}